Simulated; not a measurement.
{"formula": "K3FeIn2O6", "space_group": "C2/m", "property": "magnetic ground state among collinear orders", "method": {"name": "r²SCAN+U (U = 2.5 eV on Fe)", "program": "dft", "known_error": "On oxides and halides with a U in our tests, it told rightly whether a magnet has a net moment or is an antiferromagnet in 158 of 184, missed measured ordered moments by 0.3 μB on average, and gave an order to 10 of 11 that really have none. Its competing phases and elements may have used any of our builds. Put on one zero, their energies agreed within 0.13 meV per atom in nine of ten, but about one magnetic run in fifty ended in another state."}, "notes": ["The moments are spins alone, and a site's is that within a sphere whose radius is about 0.4 of its atom's shortest bond.", "A label such as O1 counts that element's sites, in the structure's order.", "In our tests on oxides, the gap in r²SCAN with a U missed measured ones by 0.5 eV on average, and was about as often too wide as too narrow.", "The nearest spins form triangles, whose three spins can't all be opposed. So a non-collinear order, which this search leaves out, may be lower."], "caution": "Some of these results are doubtful; see the notes after them.", "values": {"magnetic_order": "antiferromagnetic", "kind_of_order_is_decided_in_this_method": true, "net_moment_μB_per_formula_unit": 0.0, "site_moments_μB": {"Fe": [4.06, -4.06], "O1": [0.09, -0.09], "O2": [0.09, -0.09]}, "list_of_orders": [{"order": "the ground state's order (spins opposed in 2/3 of the Fe–Fe pairs at 5.62 Å, none at 6.36 Å and all at 7.14 Å)", "energy_meV_per_magnetic_atom": -1.8}, {"order": "spins opposed in 2/3 of the Fe–Fe pairs at 5.62 Å, all at 6.36 Å and all at 7.14 Å", "energy_meV_per_magnetic_atom": -1.7}, {"order": "spins opposed in 2/3 of the Fe–Fe pairs at 5.62 Å, all at 6.36 Å and none at 7.14 Å", "energy_meV_per_magnetic_atom": -1.6}, {"order": "spins opposed in 2/3 of the Fe–Fe pairs at 5.62 Å, none at 6.36 Å and none at 7.14 Å", "energy_meV_per_magnetic_atom": -1.6}, {"order": "parallel spins", "energy_meV_per_magnetic_atom": 0}]}, "structure": {"cell": {"a": 5.617, "b": 9.728, "c": 6.361, "beta": 107.12}, "sites": [["K", "2a", 0, 0, 0], ["K", "4g", 0, 0.3332, 0], ["Fe", "2d", 0, 0.5, 0.5], ["In", "4h", 0, 0.1667, 0.5], ["O", "4i", 0.2423, 0, 0.6821], ["O", "8j", 0.2199, 0.3408, 0.6819]], "relaxed_in": "r²SCAN+U (U = 2.5 eV on Fe)", "starting_structure": "a calculated one from the Alexandria database"}, "ground_state": {"method": "r²SCAN+U", "program": "dft", "energy_above_hull_meV_per_atom": 59}, "notes_on_the_results": {"notes": ["By their coarse meshes of k-points, the list's energies can be several meV off.", "Spins are opposed in 2/3 of the Fe–Fe pairs at 5.62 Å and in none at 6.36 Å. The spins form alternating (110) layers, 4.7 Å apart.", "This is the lowest state found from seven collinear starts. The list's distances and energies, per Fe, are from rougher runs with fewer k-points, on the structure relaxed from parallel spins. With the full k-points, and relaxed only where that promised a gain, this state lies 1.6 meV per Fe below parallel spins. Relaxing this order promised next to no gain, so its structure is the one to which the parallel start relaxed. The list leaves out further states, from −0.4 up."]}}